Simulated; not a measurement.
{"formula": "LaTmS3", "space_group": "P2_1/m", "property": "band gap under pressure", "method": {"name": "r²SCAN, from cells of slightly less and more volume with the shape and atoms relaxed, at 0 K", "program": "our DFT code", "known_error": "In our tests of r²SCAN on nine mostly stiff crystals without moments, the gap's dE/d ln V was on average 1.0 eV from the measured one and its dE/dP 7 meV per GPa, though a soft crystal's error per GPa can be many times that; none of those tests used our PAW files with 4f in the core."}, "notes": ["With 4f held in the core, the band edges are those of the other electrons, and the real crystal may have a 4f level between them.", "The remaining notes are on the crystal's structure and ground state.", "A real form can lie above another if it is made at high pressure or temperature. DFT can also misrank two forms, as r²SCAN puts rutile above anatase, and hcp Co above bcc.", "Tm is calculated as trivalent, with its 4f electrons held in the core, so their moment and levels are left out. Its PAW file is pslibrary's, regenerated with an added f projector that was set by agreement with VASP.", "Tm's empty 4f level may really lie below the conduction band, and narrow the gap."], "structure": {"cell": {"a": 11.059, "b": 3.995, "c": 21.567, "beta": 101.27}, "sites": [["La", "2e", 0.0912, 0.25, 0.3656], ["La", "2e", 0.2, 0.25, 0.0359], ["La", "2e", 0.3098, 0.25, 0.2339], ["La", "2e", 0.699, 0.25, 0.2654], ["Tm", "2e", 0.028, 0.25, 0.8497], ["Tm", "2e", 0.1828, 0.25, 0.5465], ["Tm", "2e", 0.4472, 0.25, 0.9168], ["Tm", "2e", 0.5219, 0.25, 0.5867], ["S", "2e", 0.0349, 0.25, 0.2296], ["S", "2e", 0.1253, 0.25, 0.6618], ["S", "2e", 0.2535, 0.25, 0.8262], ["S", "2e", 0.3659, 0.25, 0.4648], ["S", "2e", 0.4564, 0.25, 0.1342], ["S", "2e", 0.4922, 0.25, 0.7192], ["S", "2e", 0.6414, 0.25, 0.0138], ["S", "2e", 0.6566, 0.25, 0.4022], ["S", "2e", 0.7463, 0.25, 0.6716], ["S", "2e", 0.7954, 0.25, 0.8648], ["S", "2e", 0.9127, 0.25, 0.534], ["S", "2e", 0.9424, 0.25, 0.058]], "relaxed_in": "r²SCAN", "starting_structure": "a calculated one from the Materials Project"}, "values": {"gap_slope_with_pressure_meV_per_GPa": -37.6, "gap_slope_with_log_volume_eV": 3.01, "least_direct_gap_slope_with_log_volume_eV": 3.01, "hydrostatic_bulk_modulus_GPa": 80.0}, "ground_state": {"method": "r²SCAN", "program": "our DFT code", "energy_above_hull_meV_per_atom": 6, "band_gap_eV": 1.06, "magnetic_order_without_4f_moments": "none"}, "notes_on_the_results": {"notes": ["With 2% less and more volume (steps of 0.02 in ln V), and the shape and atoms relaxed, the pressure changes by +1.67 and −1.53 GPa, which is a bulk modulus of 80.0 GPa. Each 1% of volume changes a by 0.38%, b by 0.27% and c by 0.33%, and the angles too.", "The r²SCAN gap changes by −62 meV when squeezed and by +58 meV when stretched, so dE/d ln V is 3.01 eV and dE/dP is −37.6 meV per GPa.", "The gap stays direct, so the least direct gap has nearly the same slope.", "The remaining notes are on the crystal's structure and ground state.", "The crystal lies 6 meV per atom above another structure of this formula, a measured one (COD 4001294) in space group Pnma.", "At its size, the gap in r²SCAN is typically 20 to 40% too narrow, by our tests, and can be under half the real one."]}, "run_times": {"this_property": ["Our DFT code, r²SCAN relaxation in a fixed cell, 7 runs (40 atoms, 48 k-points): from 68 s (3 steps) to 3.5 min (5 steps) on 16 vCPUs (Intel Xeon), summing to 16 min.", "Our DFT code, r²SCAN single point with band energies, 3 runs (40 atoms, bands at 34 k-points): from 22 s (10 k-points) to 52 s (24 k-points) on 16 vCPUs, summing to 2.0 min.", "Together these used 4.8 vCPU-hours."]}}